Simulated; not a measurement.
{"formula": "As2Te3", "space_group": "C2/m", "property": "point defect", "of": {"defect": "Ni on As's site", "site": ["As", "4i", 0.295, 0, 0.8586]}, "method": {"name": "r²SCAN+rVV10 supercell at one k-point, searched from several starting structures in PBEsol, corrected for its size, and set against HSE06's band edges, with the energies of the states that are stable or nearly so from a larger supercell of 100 atoms", "program": "VASP 6.6.1, with our DFT code for the band edges and the permittivity, and pydefect 0.10.1 for the correction", "known_error": "Twenty-nine levels of Ti to Cu, nearly all in tetrahedral semiconductors, were 0.2 eV from measured ones on average, but both in gaps of over 3.5 eV were 0.8 too high; formation energies were 0.5 eV off for Schottky and Frenkel pairs, nearly all in halides, and a like calculation of neutral oxygen vacancies was 0.8 eV off; those tests had no larger supercell."}, "notes": ["The remaining notes are on the crystal's structure and ground state.", "Without spin–orbit coupling, a narrow gap in r²SCAN+rVV10 of a compound of Sb, Te, Hg or Tl can be too wide as well as too narrow.", "With spin–orbit coupling a gap in r²SCAN+rVV10 is usually too narrow, so it needn't be nearer the real one than the gap without."], "caution": "Some of these results are doubtful; see the notes after them.", "structure": {"cell": {"a": 14.624, "b": 4.022, "c": 9.994, "beta": 94.77}, "sites": [["As", "4i", 0.1179, 0, 0.4386], ["As", "4i", 0.295, 0, 0.8586], ["Te", "4i", 0.1284, 0, 0.9681], ["Te", "4i", 0.2787, 0, 0.336], ["Te", "4i", 0.465, 0, 0.712]], "relaxed_in": "r²SCAN+rVV10", "starting_structure": "a measured one from the Crystallography Open Database"}, "values": {"host_band_gap_eV": 0.76, "stable_charges": [1, 0, -1], "transition_levels": [{"charges": "+1/0", "above_valence_band_eV": 0.29, "below_conduction_band_eV": 0.47}, {"charges": "0/-1", "above_valence_band_eV": 0.42, "below_conduction_band_eV": 0.34}], "formation_energy_with_fermi_level_at_valence_band_top_eV": {"+1": 0.52, "0": 0.81, "-1": 1.23, "-2": 2.29, "-3": 3.63}, "formation_energy_with_fermi_level_in_mid_gap_eV": 0.81, "growth_for_these_energies": {"favours_the_defect": "most", "chemical_potentials_from_elements_at_0_K_eV": {"Ni": -0.86, "As": -0.02}, "in_equilibrium_with": ["elemental Te", "solid NiAs₂ from the Materials Project"]}, "unpaired_electrons": {"+1": 0, "0": 1, "-1": 2}, "capture_of_a_carrier": {"charge_before": -1, "captures": "hole", "zero_phonon_line_eV": 0.42, "relaxation_energy_eV": 0.24, "mean_phonon_energy_meV": 9, "huang_rhys_factor": 25.5, "classical_barrier_to_nonradiative_capture_eV": 0.03, "emission_peak_if_radiative_eV": null, "emission_width_at_300_K_eV": null}}, "ground_state": {"method": "r²SCAN+rVV10", "program": "our DFT code", "energy_above_hull_meV_per_atom": 0, "magnetic_order": "none"}, "notes_on_the_results": {"notes": ["Charges from +1 to −3 were calculated, in a supercell of 50 atoms whose images lie 10.0 Å apart. There, at one mean-value k-point, away from Γ, VASP relaxed 70 defect structures with PBEsol, and then, with r²SCAN+rVV10, the best at each charge that the defect held. A relaxation stops, often at its first step in the second functional, once it is predicted to gain under 4 meV more in the first or 8 meV in the second, and that gain is counted. One that runs out of steps may have up to 50 meV left. The size correction (after Kumagai and Oba) uses a static permittivity of 21 to 137 by axis. Each of two sites of As had its own search through the charges. The numbers here are for the site As2, on which the defect costs least in r²SCAN+rVV10, to within 0.05 eV, at a charge of 0.", "Aligned by the mean electrostatic potential, HSE06's valence-band top lies 0.13 eV below r²SCAN+rVV10's, and its conduction-band bottom 0.11 eV above r²SCAN+rVV10's, whose gap is 0.52 eV with the supercell's settings. These values leave out spin–orbit coupling, which narrows the ground state's gap by 0.14 eV. Unless it is said below, a deep level stays put while those edges move, so its depth changes by that edge's shift.", "With r²SCAN+rVV10, VASP also relaxed the states that are stable or nearly so in a larger supercell, of 100 atoms whose images lie 14.6 Å apart, and corrected them likewise. That changed their energies by +0.12 eV at +1, +0.22 eV at 0, +0.20 eV at −1, +0.50 eV at −2 and +0.88 eV at −3. The results include those changes, while the structures, the relaxation that follows a capture and any other state's energy are the first cell's. Counting from the valence-band top, the first cell alone gave (+1/0) at 0.19 eV; (0/−1) at 0.44 eV; (−1/−2) at 0.75 eV. A still larger cell might move (+1/0) and the formation energy by up to as much again, either way.", "At a charge of −1, with two unpaired electrons and 67% of the atoms' spin on one Ni, it has 6 Te at 2.64 to 2.78 Å, where As had 6 Te at 2.75 to 2.99 Å. At a charge of 0, with one unpaired electron and 65% of the atoms' spin on one Ni, it has 6 Te at 2.52 to 3.02 Å, where As had 6 Te at 2.75 to 2.99 Å. At a charge of +1, it has 6 Te at 2.55 to 2.69 Å, where As had 6 Te at 2.75 to 2.99 Å.", "At a charge of −1 the defect can capture a hole from the valence-band top, which frees 0.42 eV. The atoms then move, by 8.0 amu^½ Å in mass-weighted distance, and give 0.24 eV to phonons, so the emission peaks at 0.18 eV. Of that relaxation, 0.03 eV is the correction for the cell's size, mostly for the ions' polarisation beyond it. The motion and its forces are only those within the cell. By the forces that set off that motion, the phonons' mean energy is 9 meV, and so the Huang–Rhys factor is 26. That makes the band 0.11 eV wide at half its height in the cold, and 0.26 eV at 300 K. The two states' parabolas cross 0.03 eV up, which is the classical barrier to capture without light. Any error in HSE06's gap passes into these energies. Stiff modes rule the phonons' mean energy, so the Huang–Rhys factor is a lower bound. This isn't the light of a transition within Ni's own d or f shells, which wasn't calculated. By these energies so much of what the capture frees goes to phonons that it would hardly give light, so its peak and width are only for information. In our tests in GaN, this method's emission peaks were 0.15 to 0.9 eV too low.", "At a charge of −1 and −3 at least one starting structure didn't settle, or rearranged the whole cell, and is left out. Where Ni has a partly filled d or f shell, its levels are less sure, since r²SCAN misplaces such a shell.", "The levels on the other site are only for information, and are from r²SCAN+rVV10's energies in the first supercell, counted from HSE06's valence-band top. On As1 it costs 0.58 eV more in mid-gap, and has (+1/0) at 0.16 eV; (0/−1) at 0.32 eV; (−1/−3) at 0.72 eV.", "The charge 0 is stable by only 0.06 eV, which is within this method's error, so it may not be stable at all. At a charge of −3 the larger supercell changed the energy by far more than is usual, so the two cells may have relaxed to different structures, and the energies and levels there are less sure. Only the nearest neighbours are listed, so longer bonds may be left out. An element's sites are numbered in the order in which the structure lists them."]}, "run_times": {"this_property": ["Our DFT code, r²SCAN single point, 2 runs (10 atoms): 6 s (40 k-points) and 16 s (120 k-points) on 4 vCPUs.", "Our DFT code, r²SCAN single point with band energies, 2 runs (10 atoms, 96 k-points): 3 s (bands at 26 k-points) and 3 s (bands at 141 k-points) on one H100 GPU.", "Our DFT code, r²SCAN single point with band energies, 2 runs (10 atoms, 96 k-points): 7 s (bands at 86 k-points) and 7 s (bands at 70 k-points) on 16 vCPUs (AMD EPYC).", "Our DFT code, r²SCAN single point with band energies (10 atoms, 81 k-points, bands at 4 k-points): 10 s on 4 vCPUs (Intel Xeon 6975P-C).", "Our DFT code, HSE06 single point with band energies (10 atoms, 60 k-points, bands at 12 k-points): 4.5 min on 16 vCPUs (AMD EPYC).", "Our DFT code, r²SCAN DFPT Γ-point phonons, permittivity and Born charges with their ground state (10 atoms, 120 k-points, 1,120-point k-mesh for the density and further k-points of its own for the field's response): 12 s on one H100 GPU.", "pydefect, finite-size charge corrections, 79 runs: 2 to 5 s each on 4 vCPUs, summing to 3.6 min.", "Its runs, timed or not, include those on the perfect crystal, and any on an element, but not those behind its hull of competing phases."]}}